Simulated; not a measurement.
{"formula": "C7H4BrN3O2", "space_group": "P2_1/c", "property": "orbital make-up of the electronic states", "method": {"name": "r²SCAN+rVV10, with Löwdin's projections of the states", "program": "our DFT code", "known_error": "In our tests on 61 crystals, our DFT code and VASP agreed within 0.05 eV on a centre and 1 point on a share nine times in ten, but another choice of orbitals often changes a share by 10 to 60% of itself, and typically moves a centre by 0.1 eV, or by 0.3 for an early metal's d and 0.7 for a metal's p."}, "notes": ["Our DFT code projects the states on free atoms' orbitals, made orthogonal by Löwdin's method, and our own script averages over energy, so counts and shares are approximate.", "A shell's centre is the mean energy of the middle 80% of its filled states, over all its element's atoms, and its marks are the means around their 10% and 90% points. Its count includes its share of the bonds, so a formally empty shell has one too.", "What a shell has below the lowest energy that is counted, as in the 2s bands of N, O and F, is left out, so its count can be short.", "Energies are from the valence-band top, and states are counted down to −12 eV. A shell may have gaps between its marks, so its centre is a mean and needn't be a level. Weight in a distant band can pull a mark far out, and the centre too.", "The shares of the highest filled and the lowest empty state are means over any states that are degenerate with them. Those within 0.3 eV can differ, since a flatter band nearby can outweigh that state.", "The rest of the states lies in shells that aren't named, such as most elements' outer s, or in no orbital, as between the atoms.", "These states are calculated without spin–orbit coupling, which would split Br 4p."], "caution": "The crystal's structure or ground state is in some doubt; see the notes after the results.", "structure": {"cell": {"a": 4.148, "b": 14.779, "c": 13.169, "beta": 103.42}, "sites": [["C", "4e", 0.032, 0.1571, 0.1938], ["C", "4e", 0.0374, 0.5795, 0.2565], ["C", "4e", 0.0471, 0.7433, 0.2744], ["C", "4e", 0.1835, 0.5874, 0.1723], ["C", "4e", 0.1913, 0.7508, 0.1911], ["C", "4e", 0.2662, 0.5087, 0.123], ["C", "4e", 0.2657, 0.6738, 0.1358], ["H", "4e", 0.0079, 0.1975, 0.6842], ["H", "4e", 0.0192, 0.0137, 0.2164], ["H", "4e", 0.4663, 0.6267, 0.0161], ["H", "4e", 0.4736, 0.7421, 0.0324], ["O", "4e", 0.2484, 0.2194, 0.0652], ["O", "4e", 0.2751, 0.0735, 0.0845], ["N", "4e", 0.1943, 0.1489, 0.1091], ["N", "4e", 0.3424, 0.0543, 0.5818], ["N", "4e", 0.4091, 0.6809, 0.0561], ["Br", "4e", 0.2969, 0.634, 0.6458]], "relaxed_in": "r²SCAN+rVV10", "starting_structure": "a measured one from the Crystallography Open Database"}, "values": {"filled_shells": {"C 2p": {"electrons_per_atom": 2.4, "centre_eV": -5.48, "lower_mark_eV": -9.3, "upper_mark_eV": -1.8}, "H 1s": {"electrons_per_atom": 0.5, "centre_eV": -7.11, "lower_mark_eV": -9.5, "upper_mark_eV": -4.5}, "O 2p": {"electrons_per_atom": 4.4, "centre_eV": -3.91, "lower_mark_eV": -8.8, "upper_mark_eV": -1.7}, "N 2p": {"electrons_per_atom": 3.1, "centre_eV": -5.68, "lower_mark_eV": -9.1, "upper_mark_eV": -2.0}, "Br 4p": {"electrons_per_atom": 5.0, "centre_eV": -2.89, "lower_mark_eV": -6.0, "upper_mark_eV": -1.4}}, "shares_within_0.3_eV_of_the_valence_band_top_percent": {"C 2p": 50, "N 2p": 32, "O 2p": 9, "Br 4p": 8, "the rest": 1}, "shares_within_0.3_eV_of_the_conduction_band_bottom_percent": {"O 2p": 39, "N 2p": 32, "C 2p": 26, "the rest": 3}, "shares_of_the_highest_filled_state_percent": {"C 2p": 50, "N 2p": 32, "Br 4p": 9, "O 2p": 8, "the rest": 1}, "shares_of_the_lowest_empty_state_percent": {"O 2p": 39, "N 2p": 31, "C 2p": 26, "the rest": 3}}, "ground_state": {"method": "r²SCAN+rVV10", "program": "our DFT code", "energy_above_hull_meV_per_atom": 450, "magnetic_order": "none"}, "notes_on_the_results": {"notes": ["The remaining notes are on the crystal's structure and ground state.", "In our tests on crystals of molecules, so narrow a gap in r²SCAN+rVV10 was typically 25 to 40% narrower than HSE06's, which may itself be too narrow."]}, "run_times": {"this_property": ["Our DFT code, r²SCAN+rVV10 single point with density of states (68 atoms, 54 k-points, 280-point k-mesh for the density of states): 3.8 min on 16 vCPUs (Intel Xeon)."]}}